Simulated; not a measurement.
{"formula": "CsPb2Br5", "space_group": "I4/mcm", "property": "the elastic constants, and the bulk, shear and Young's moduli, in HSE06+D3", "method": {"name": "small strains in HSE06, starting from the crystal as relaxed in HSE06+D3", "program": "dft", "run_in": "HSE06+D3", "as_run": ["The DFT code strained the relaxed crystal in HSE06+D3. Its stresses are corrected for a coarse k-mesh by runs of r²SCAN+rVV10."], "by_quantity": ["bulk modulus: HSE06+D3, Hill's mean"], "in_general": "The crystal is relaxed in HSE06, with D3 dispersion if its ground state is in HSE06+D3 or has layers, chains or molecules, and strained slightly along each independent direction, in its magnetic order. Each cell's atoms are relaxed on a coarse k-mesh, and r²SCAN's change of stress on a fine one corrects for that, except in magnetic, correlated or nearly gapless insulators. The moduli are Hill's means at 0 K. The DFT code relaxes the crystal and each strained cell's atoms, and gives the stresses. Our own scripts combine them and fit the constants."}, "notes": ["The DFT code strained the relaxed crystal in HSE06+D3. Its stresses are corrected for a coarse k-mesh by runs of r²SCAN+rVV10."], "structure": {"cell": {"a": 8.381, "c": 14.85}, "sites": [["Cs", "4a", 0, 0, 0.25], ["Pb", "8h", 0.1646, 0.6646, 0], ["Br", "4c", 0, 0, 0], ["Br", "16l", 0.1525, 0.6525, 0.3686]], "relaxed_in": "HSE06+D3", "starting_structure": "a calculated one from the Materials Project"}, "values": {"bulk_modulus_in_HSE06+D3_in_GPa": 19, "shear_modulus_in_HSE06+D3_in_GPa": 12, "Young's_modulus_in_HSE06+D3_in_GPa": 29}, "notes_on_the_results": {"notes": ["Elastic constants in GPa (atoms relaxed under strains of about 1%, x along a and y in the plane of a and b): C₁₁ = 39.7, C₁₂ = 22.2, C₁₃ = 10.3, C₃₃ = 20.1, C₄₄ = 11.6, C₆₆ = 18.8.", "A polycrystal, by Hill's mean: bulk modulus 18.8 GPa, shear modulus 11.5 GPa, Young's modulus 28.7 GPa, Poisson's ratio 0.24.", "Held at HSE06+D3's lattice and not its own, and with its atoms relaxed, r²SCAN+rVV10 gives a bulk modulus of 22.1 GPa and a shear modulus of 12.5 GPa."]}, "run_times": {"this_calculation": ["r²SCAN+rVV10 relaxation in a fixed cell for the elastic constants, 5 runs (16 atoms, 36 k-points): from 9 s (3 steps) to 54 s (4 steps) on 16 vCPUs, summing to 1.8 min.", "HSE06+D3 relaxation in a fixed cell for the elastic constants, 4 runs (16 atoms, 2×2×2 k-mesh): from 15 s (3 steps) to 26 s (2 steps) on 16 vCPUs, summing to 76 s.", "r²SCAN+rVV10 single point for the elastic constants, 8 runs (16 atoms): from 8 s (2×2×2 k-mesh) to 13 s (36 k-points) on 4 vCPUs (AMD EPYC), summing to 84 s.", "Together these used 54 vCPU-minutes."]}}